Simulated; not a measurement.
{"formula": "Rb2UNbO6", "space_group": "Fm-3m", "property": "effective masses", "method": {"name": "r²SCAN+U without spin–orbit coupling or phonons, as the bare bands' conductivity masses, averaged over each edge's carriers at 300 K", "program": "The DFT code and BoltzTraP2 26.3.1"}, "notes": ["The distance to the next band is the least at one k-point, among the states within 0.1 eV of the edge.", "The masses are averaged over magnetic domains.", "The moments are held in their order, which a real crystal may have lost at 300 K. Another order, even of nearly the same energy, can halve or double a heavy mass.", "Values are capped at 50 mₑ. A heavier mass is only rough, and the interpolation's noise can make it far too light.", "These masses can depend strongly on the U, and with the same U two codes differed by a quarter in one of our tests. Real carriers in such a crystal may hop as small polarons, which are left out.", "In reality an actinide's 5f bands are much changed by spin–orbit coupling and by correlation, which are left out, so the figures for any edge that is made of them are only a rough guide.", "The remaining notes are on the crystal's structure and ground state.", "The ground state's moments on uranium are the spins alone, without the orbital moments that spin–orbit coupling brings. The real moments on uranium, and their order, may be quite different, or they may vanish.", "In our tests on UO₂, CeO₂ and CeF₃, the gap in r²SCAN+U was about 1 to 3 eV too narrow (against the measured gaps in Chen and Kaltsoyannis, J. Phys. Chem. C 126, 11426, 2022; Lukens et al., Chemical Science, 2023; and Itoh et al., Journal of Luminescence, 2009).", "With spin–orbit coupling a gap in r²SCAN+U is usually too narrow, so it needn't be nearer the real one than the gap without.", "r²SCAN+U can choose the wrong magnetic order, or give one to a crystal that really has none."], "caution": "Some of these results are doubtful; see the notes after them.", "structure": {"cell": {"a": 8.375}, "sites": [["Rb", "8c", 0.25, 0.25, 0.25], ["U", "4a", 0, 0, 0], ["Nb", "4b", 0.5, 0.5, 0.5], ["O", "24e", 0.2599, 0, 0]], "relaxed_in": "r²SCAN+U (U = 1 eV on uranium)", "starting_structure": "a calculated one from the Alexandria database"}, "values": {"electron_mass_mₑ": 2.4, "electron_density_of_states_mass_mₑ": 9.5, "effective_density_of_conduction_states_at_300_K_per_cm3": 7.4e+20, "distance_to_the_next_conduction_band_of_its_spin_eV": 0.0, "hole_mass_mₑ": "over 50", "hole_density_of_states_mass_mₑ": 37, "effective_density_of_valence_states_at_300_K_per_cm3": 5.7e+21, "distance_to_the_next_valence_band_of_its_spin_eV": 0.75}, "ground_state": {"method": "r²SCAN+U", "program": "dft", "energy_above_hull_meV_per_atom": 27, "magnetic_order": "antiferromagnetic"}, "notes_on_the_results": {"notes": ["Two bands of one spin meet at the conduction bottom, to within 5 meV.", "Holes: 1500 mₑ in all directions. Their density-of-states mass, with all bands and valleys, is 37.3 mₑ. At the edge's own wavevector, the next band of its spin lies 0.95 eV lower. Among the states within 0.1 eV of the edge, that vertical distance falls to about 0.75 eV.", "The magnetic cell is twice as large as the crystal's primitive cell. That folds the bands, so the next band can be the same one, brought from another wavevector."], "on_the_method": {"known_error": "We have no test on magnets or on bands as narrow as its holes', whose masses depend strongly on the functional and the U, and whose real carriers often hop as small polarons."}}, "run_times": {"this_property": ["r²SCAN+U single point with band energies, 6 runs (20 atoms, 256 k-points, spin-polarised): from 37 s (bands at 28 k-points) to 1.9 min (bands at 180 k-points) on 16 vCPUs (Intel Xeon), summing to 8.1 min.", "BoltzTraP2, band interpolation and Boltzmann transport (20 atoms, 14 bands, 425 irreducible k-points): 7 s on 4 vCPUs (Intel Xeon).", "Together these used 2.2 vCPU-hours."]}}